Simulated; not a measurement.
{"formula": "Y4Sb2AsTe", "space_group": "P2/m", "property": "orbital make-up of the electronic states", "method": {"name": "r²SCAN+rVV10, with Löwdin's projections of the states", "program": "our DFT code", "known_error": "In our tests on 61 crystals, our DFT code and VASP agreed within 0.05 eV on a centre and 1 point on a share nine times in ten, but another choice of orbitals often changes a share by 10 to 60% of itself, and typically moves a centre by 0.1 eV, or by 0.3 for an early metal's d and 0.7 for a metal's p."}, "notes": ["Our DFT code projects the states on free atoms' orbitals, made orthogonal by Löwdin's method, and our own script averages over energy, so counts and shares are approximate.", "A shell's centre is the mean energy of the middle 80% of its filled states, over all its element's atoms, and its marks are the means around their 10% and 90% points. Its count includes its share of the bonds, so a formally empty shell has one too.", "Energies are from the Fermi level, and states are counted down to −17 eV. A shell may have gaps between its marks, so its centre is a mean and needn't be a level. Weight in a distant band can pull a mark far out, and the centre too.", "Densities of states are of both spins, and are converged to about 5%, except beside narrow peaks and in dips. Those at the Fermi level are averaged over about 0.1 eV, so beside a steep edge they take in its tail.", "The rest of the states lies in shells that aren't named, such as most elements' outer s, or in no orbital, as between the atoms. Most metals' empty p shells aren't projected on, so their neighbours' counts and shares take in part of that weight.", "The d shell of Y is wide enough to take in part of the neighbours' states, so its weight in the filled states and at the Fermi level can be too high.", "These states are calculated without spin–orbit coupling, which would split Sb 5p and Te 5p."], "values": {"filled_shells": {"Y 4d": {"electrons_per_atom": 2.0, "centre_eV": null, "lower_mark_eV": null, "upper_mark_eV": -1.0}, "Sb 5s": {"electrons_per_atom": 1.5, "centre_eV": -9.69, "lower_mark_eV": -10.1, "upper_mark_eV": -8.8}, "Sb 5p": {"electrons_per_atom": 3.9, "centre_eV": -2.77, "lower_mark_eV": -4.3, "upper_mark_eV": -1.7}, "As 4s": {"electrons_per_atom": 1.5, "centre_eV": -11.15, "lower_mark_eV": -11.3, "upper_mark_eV": -10.6}, "As 4p": {"electrons_per_atom": 4.0, "centre_eV": -3.04, "lower_mark_eV": -4.3, "upper_mark_eV": -2.0}, "Te 5s": {"electrons_per_atom": 1.6, "centre_eV": -12.72, "lower_mark_eV": -12.9, "upper_mark_eV": -12.2}, "Te 5p": {"electrons_per_atom": 4.5, "centre_eV": -4.39, "lower_mark_eV": -5.2, "upper_mark_eV": -2.8}}, "states_at_the_fermi_level_per_eV_per_atom": 0.23, "mean_states_per_eV_per_atom_in_ranges_from_the_fermi_level": {"−1.5 to 0 eV": 0.15, "−0.3 to 0 eV": 0.2, "0 to 0.3 eV": 0.32, "0 to 1.5 eV": 0.5}, "shares_at_the_fermi_level_percent": {"Y 4d": 80, "Sb 5p": 8, "As 4p": 3, "Te 5p": 3, "the rest": 5}, "states_at_the_fermi_level_per_eV_per_atom_of_its_element": {"Y 4d": 0.37, "Sb 5s": 0.002, "Sb 5p": 0.073, "As 4s": 0.002, "As 4p": 0.056, "Te 5s": 0.003, "Te 5p": 0.054}}, "structure": {"cell": {"a": 7.435, "b": 4.291, "c": 7.464, "beta": 109.42}, "sites": [["Y", "2m", 0.2591, 0, 0.7646], ["Y", "2n", 0.2507, 0.5, 0.237], ["Sb", "1a", 0, 0, 0], ["Sb", "1f", 0, 0.5, 0.5], ["As", "1e", 0.5, 0.5, 0], ["Te", "1g", 0.5, 0, 0.5]], "relaxed_in": "r²SCAN+rVV10", "starting_structure": "a calculated one from the Alexandria database"}, "ground_state": {"method": "r²SCAN+rVV10", "program": "our DFT code", "energy_above_hull_meV_per_atom": 35, "magnetic_order": "none"}, "notes_on_the_results": {"notes": ["Part of Y 4d lies far down, among the s bands, which pull its lower mark down to −8.5 eV, and can pull its centre too, which comes out at −3.27 eV, so neither is given as a value.", "Within 1.5 eV of the Fermi level the density of states, per eV and atom and averaged over about 0.1 eV, is highest (0.81) at the upper end of that range. Within 1.5 eV of the Fermi level it is lowest (0.080) at −0.85 eV."]}, "run_times": {"this_property": ["Our DFT code, r²SCAN+rVV10 single point with density of states (8 atoms, 200 k-points, 1,500-point k-mesh for the density of states): 42 s on 16 vCPUs (AMD EPYC)."]}}